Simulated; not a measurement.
{"formula": "RbLiTeI6", "space_group": "P312", "property": "effective masses", "method": {"name": "r²SCAN+rVV10 without spin–orbit coupling or phonons, as the bare bands' conductivity masses, averaged over each edge's carriers at 300 K", "program": "The DFT code and BoltzTraP2 26.3.1", "known_error": "We have no test on bands as narrow as its holes', whose masses depend strongly on the functional, and whose real carriers often hop as small polarons, while in our tests the electrons' masses of 12 semiconductors were 8% off HSE06's."}, "notes": ["A carrier's mass is the harmonic mean over directions.", "The distance to the next band is the least at one k-point, among the states within 0.1 eV of the edge.", "Spin–orbit coupling on its heavy atoms can change the masses markedly.", "Coordinates of k are in the reciprocal axes of the conventional cell.", "The remaining notes are on the crystal's structure and ground state.", "The gap of a halide in r²SCAN+rVV10 is typically 25 to 35% too narrow, by our tests.", "With spin–orbit coupling a gap in r²SCAN+rVV10 is usually too narrow, so it needn't be nearer the real one than the gap without."], "values": {"electron_mass_mₑ": 1.4, "electron_masses_by_direction_mₑ": {"in the ab plane": 1.7, "along c": 0.96}, "electron_density_of_states_mass_mₑ": 2.8, "effective_density_of_conduction_states_at_300_K_per_cm3": 1.2e+20, "conduction_bottom_at": "near k = (0.32, 0.31, 0.23)", "distance_to_the_next_conduction_band_eV": 0.15, "hole_mass_mₑ": 8.1, "hole_masses_by_direction_mₑ": {"in the ab plane": 6.0, "along c": 25}, "hole_density_of_states_mass_mₑ": 17, "effective_density_of_valence_states_at_300_K_per_cm3": 1.7e+21, "valence_top_at": "near k = (0.36, 0.29, 0.39)", "distance_to_the_next_valence_band_eV": 0.0}, "structure": {"cell": {"a": 7.612, "c": 7.787}, "sites": [["Rb", "1a", 0, 0, 0], ["Li", "1d", "1/3", "2/3", 0.5], ["Te", "1f", "2/3", "1/3", 0.5], ["I", "6l", 0.371, -0.0013, 0.7202]], "relaxed_in": "r²SCAN+rVV10", "starting_structure": "a calculated one from the Alexandria database"}, "ground_state": {"method": "r²SCAN+rVV10", "program": "dft", "energy_above_hull_meV_per_atom": 67, "magnetic_order": "none"}, "run_times": {"this_property": ["r²SCAN+rVV10 single point with band energies, 3 runs (9 atoms, 3×3×3 k-mesh): from 14 s (bands at 2 k-points) to 38 s (bands at 24 k-points) on 4 vCPUs (Intel Xeon), summing to 86 s.", "r²SCAN+rVV10 single point with band energies, 4 runs (9 atoms, 3×3×3 k-mesh): from 10 s (bands at 142 k-points) to 47 s (bands at 320 k-points) on 16 vCPUs, summing to 1.8 min.", "BoltzTraP2, band interpolation and Boltzmann transport (9 atoms, 9 bands, 429 irreducible k-points): 14 s on 4 vCPUs (AMD EPYC).", "Together these used 35 vCPU-minutes."]}}